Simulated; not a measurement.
{"formula": "Pd4PtBi2", "space_group": "C2/m", "property": "orbital make-up of the electronic states", "method": {"name": "r²SCAN, with Löwdin's projections of the states", "program": "our DFT code", "known_error": "In our tests on 61 crystals, our DFT code and VASP agreed within 0.05 eV on a centre and 1 point on a share nine times in ten, but another choice of orbitals often changes a share by 10 to 60% of itself, and typically moves a centre by 0.1 eV, or by 0.3 for an early metal's d and 0.7 for a metal's p."}, "notes": ["Our DFT code projects the states on free atoms' orbitals, made orthogonal by Löwdin's method, and our own script averages over energy, so counts and shares are approximate.", "A shell's centre is the mean energy of the middle 80% of its filled states, over all its element's atoms, and its marks are the means around their 10% and 90% points. Its count includes its share of the bonds, so a formally empty shell has one too.", "Energies are from the Fermi level, and states are counted down to −12 eV, or −17 for Bi 6s and Bi 6p. A shell may have gaps between its marks, so its centre is a mean and needn't be a level. Weight in a distant band can pull a mark far out, and the centre too.", "Densities of states are of both spins, and are converged to about 5%, except beside narrow peaks and in dips. Those at the Fermi level are averaged over about 0.1 eV, so beside a steep edge they take in its tail.", "The rest of the states lies in shells that aren't named, such as most elements' outer s, or in no orbital, as between the atoms. Most metals' empty p shells aren't projected on, so their neighbours' counts and shares take in part of that weight.", "These states are calculated without spin–orbit coupling, which would split Bi 6p and Pt 5d."], "structure": {"cell": {"a": 14.355, "b": 5.844, "c": 6.815, "beta": 117.18}, "sites": [["Pd", "4i", 0.0951, 0, 0.4114], ["Pd", "4i", 0.3664, 0, 0.1367], ["Pd", "8j", 0.2262, 0.2473, 0.266], ["Pt", "4g", 0, 0.251, 0], ["Bi", "4i", 0.1313, 0, 0.8562], ["Bi", "4i", 0.3993, 0, 0.5929]], "relaxed_in": "r²SCAN", "starting_structure": "a calculated one, made by putting other elements into a structure from the Materials Project or the Crystallography Open Database and relaxing it with the learned potential PET-OMat"}, "values": {"filled_shells": {"Pd 4d": {"electrons_per_atom": 9.4, "centre_eV": -2.68, "lower_mark_eV": -4.6, "upper_mark_eV": -1.1}, "Pt 5d": {"electrons_per_atom": 9.1, "centre_eV": -3.1, "lower_mark_eV": -5.1, "upper_mark_eV": -1.0}, "Bi 6s": {"electrons_per_atom": 1.8, "centre_eV": -11.25, "lower_mark_eV": -12.4, "upper_mark_eV": -3.1}, "Bi 6p": {"electrons_per_atom": 3.0, "centre_eV": -4.16, "lower_mark_eV": -6.1, "upper_mark_eV": -0.9}}, "states_at_the_fermi_level_per_eV_per_atom": 0.39, "mean_states_per_eV_per_atom_in_ranges_from_the_fermi_level": {"−1.5 to 0 eV": 1.01, "−0.3 to 0 eV": 0.46, "0 to 0.3 eV": 0.46, "0 to 1.5 eV": 0.39}, "shares_at_the_fermi_level_percent": {"Pd 4d": 41, "Bi 6p": 28, "Pt 5d": 12, "Bi 6s": 5, "the rest": 14}, "states_at_the_fermi_level_per_eV_per_atom_of_its_element": {"Pd 4d": 0.28, "Pt 5d": 0.34, "Bi 6s": 0.069, "Bi 6p": 0.39}}, "ground_state": {"method": "r²SCAN", "program": "our DFT code", "energy_above_hull_meV_per_atom": 22, "magnetic_order": "none"}, "notes_on_the_results": {"notes": ["Within 1.5 eV of the Fermi level the density of states, per eV and atom and averaged over about 0.1 eV, is highest (1.82) at −1.45 eV. Within 1.5 eV of the Fermi level it is lowest (0.32) at +1.30 eV."]}, "run_times": {"this_property": ["Our DFT code, r²SCAN single point with density of states (14 atoms, 294 k-points, 1,859-point k-mesh for the density of states): 2.5 min on 16 vCPUs (Intel Xeon)."]}}